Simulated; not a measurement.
{"formula": "V7Se12", "space_group": "C2/m", "property": "one free layer's structure and bands, and the energy to peel it off the crystal", "method": {"name": "r²SCAN+rVV10", "program": "dft", "known_error": "Layers with moments or a Hubbard U are all but untested against measurement, and in our tests of r²SCAN+rVV10 on others its exfoliation energies lay within the wide scatter of measurements for three crystals and 35% under the one measurement for a fourth, and of gapless layers only graphene has been compared, whose work function it put 0.3 eV too low."}, "notes": ["The layer's values leave out spin–orbit coupling.", "The free layer keeps the order of spins that it has within the crystal, and no other was tried.", "r²SCAN can give a metal moments that the real one lacks, so the layer's may be false, and so may the bands that it has with them.", "The shortest contact between the crystal's layers is Se–Se.", "The layer was relaxed with about 14 Å of vacuum between its images, keeping its symmetry, and wasn't tested for distortions or unstable vibrations. Its cell is converged to about 0.3% by its stress, with any steps made between relaxations in fixed cells.", "The space group and the ground state are the bulk crystal's, as are the sizes of the errors in the later notes, though their warnings about the method hold for the layer too.", "The remaining notes are on the crystal's structure and ground state.", "Without a U, r²SCAN+rVV10 can turn an insulating sulfide or selenide with moments into a metal, as r²SCAN did GaV₄S₈ in our tests, though most such metals had no gap in HSE06 either.", "r²SCAN+rVV10 can give a metal moments that are too large, or that the real one lacks, and can choose the wrong order.", "r²SCAN's large moments on V made several metals' volumes over 5% too large in our tests."], "caution": "Some of these results are doubtful; see the notes after them.", "values": {"exfoliation_energy_meV_per_Å2": 24.7, "exfoliation_energy_meV_per_atom": 39, "exfoliation_energy_from_a_better_stacking_meV_per_Å2": 25.5, "layer_band_gap_eV": 0.0, "layer_states_at_fermi_level_per_eV_per_atom": 0.35, "layer_work_function_eV": 5.72, "layer_magnetic_order": "antiferromagnetic", "layer_thickness_between_outermost_nuclei_Å": 9.38, "layer_strain_when_freed_percent": 0.0, "layer_spacing_in_the_crystal_Å": 12.52, "shortest_contact_between_layers_Å": 3.71}, "structure": {"free_layer": {"layer_group_in_its_standard_setting": "c2/m11", "cell": {"a": 5.869, "b": 10.186, "gamma": 90.0}, "columns": ["element", "x", "y", "height_Å", "moment_within_its_sphere_μB"], "atoms": [["V", 0.4997, 0.334, -3.132, 1.24], ["V", 0.4997, 0.666, -3.132, 1.24], ["V", 0.9997, 0.166, -3.132, -1.24], ["V", 0.9997, 0.834, -3.132, -1.24], ["V", 0.4965, 0.0, -3.129, -0.85], ["V", 0.9965, 0.5, -3.129, 0.85], ["V", 0.0, 0.5, 0.0, 1.78], ["V", 0.5, 0.0, 0.0, -1.78], ["V", 0.0035, 0.5, 3.129, 0.85], ["V", 0.5035, 0.0, 3.129, -0.85], ["V", 0.0003, 0.166, 3.132, -1.24], ["V", 0.0003, 0.834, 3.132, -1.24], ["V", 0.5003, 0.334, 3.132, 1.24], ["V", 0.5003, 0.666, 3.132, 1.24], ["Se", 0.1676, 0.0, -4.692, 0.11], ["Se", 0.6676, 0.5, -4.692, -0.11], ["Se", 0.1646, 0.3346, -4.682, -0.03], ["Se", 0.1646, 0.6654, -4.682, -0.03], ["Se", 0.6646, 0.1654, -4.682, 0.03], ["Se", 0.6646, 0.8346, -4.682, 0.03], ["Se", 0.1643, 0.3327, -1.568, -0.04], ["Se", 0.1643, 0.6673, -1.568, -0.04], ["Se", 0.6643, 0.1673, -1.568, 0.04], ["Se", 0.6643, 0.8327, -1.568, 0.04], ["Se", 0.165, 0.0, -1.56, 0.1], ["Se", 0.665, 0.5, -1.56, -0.1], ["Se", 0.335, 0.5, 1.56, -0.1], ["Se", 0.835, 0.0, 1.56, 0.1], ["Se", 0.3357, 0.1673, 1.568, 0.04], ["Se", 0.3357, 0.8327, 1.568, 0.04], ["Se", 0.8357, 0.3327, 1.568, -0.04], ["Se", 0.8357, 0.6673, 1.568, -0.04], ["Se", 0.3354, 0.1654, 4.682, 0.03], ["Se", 0.3354, 0.8346, 4.682, 0.03], ["Se", 0.8354, 0.3346, 4.682, -0.03], ["Se", 0.8354, 0.6654, 4.682, -0.03], ["Se", 0.3324, 0.5, 4.692, -0.11], ["Se", 0.8324, 0.0, 4.692, 0.11]], "relaxed_in": "r²SCAN+rVV10"}, "bulk_crystal": {"cell": {"a": 5.869, "b": 10.186, "c": 12.669, "beta": 98.82}, "sites": [["V", "2a", 0, 0, 0], ["V", "4i", 0.0795, 0, 0.2499], ["V", "8j", 0.0823, 0.334, 0.25], ["Se", "4i", 0.2087, 0, 0.6259], ["Se", "4i", 0.2938, 0, 0.8755], ["Se", "8j", 0.2056, 0.1675, 0.125], ["Se", "8j", 0.212, 0.3346, 0.6266]], "relaxed_in": "r²SCAN+rVV10", "starting_structure": "a guess, made by putting other elements into a known structure and scaling its cell"}}, "ground_state": {"method": "r²SCAN+rVV10", "program": "dft", "energy_above_hull_meV_per_atom": 66, "magnetic_order": "antiferromagnetic"}, "notes_on_the_results": {"notes": ["By an estimate from runs of rigid layers, the crystal would gain 0.8 meV/Å² by sliding its layers to another stacking.", "The cell given is the layer's magnetic one, with 2 times the area of its chemical cell."]}, "run_times": {"this_property": ["r²SCAN+rVV10 single point, 11 runs (38 atoms, spin-polarised): from 93 s (60 k-points, cell with vacuum) to 4.1 min (360 k-points) on 16 vCPUs (AMD EPYC), summing to 32 min.", "r²SCAN+rVV10 relaxation in a fixed cell, 3 runs (38 atoms, 60 k-points, spin-polarised, cell with vacuum, 5 steps): 2.4 to 2.6 min each on 16 vCPUs (AMD EPYC), summing to 7.5 min.", "r²SCAN+rVV10 single point with band energies (38 atoms, 60 k-points, bands at 70 k-points, spin-polarised, cell with vacuum): 4.2 min on 16 vCPUs (AMD EPYC).", "Together these used 12 vCPU-hours."]}}